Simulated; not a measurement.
{"formula": "Ce2O3", "space_group": "P-3m1", "property": "relaxed structure and ground state", "method": {"name": "r²SCAN", "program": "VASP 6.6.1", "in_general": "The crystal is relaxed with density functional theory in VASP, a plane-wave PAW code, using r²SCAN, a meta-GGA functional, with spin. DFT starts from a learned potential's guess (PET-MAD or PET-OMat) where that lies near the starting structure, and from the starting structure too where the guess goes far. A few collinear magnetic orders are tried wherever a moment survives, and the relaxation keeps the starting symmetry unless such an order lowers it. All this is at 0 K, for perfectly ordered crystals, without zero-point energy, spin–orbit coupling, a Hubbard U or long-range dispersion forces. VASP gives the energies, forces and stresses, and our own optimiser moves the atoms and the cell, with the stress corrected for the finite cutoff.", "caveats": ["A structure of 1926 has it in P321. This is the accepted one, in P-3m1."]}, "notes": ["r²SCAN leaves the 4f electron of trivalent Ce at the Fermi level, which can make an insulator a metal. A partly filled 4f shell has several states in r²SCAN, and a calculation can end in one that is up to 0.1 eV per atom above the lowest."], "caution": "Some of these results are doubtful; see the notes after them.", "values": {"volume_Å3_per_atom": 15.75, "density_g_per_cm3": 6.92, "formation_energy_eV_per_atom": -3.647, "cohesive_energy_eV_per_atom": 6.93, "band_gap_eV": 0.57, "least_direct_gap_eV": 0.57, "magnetic_order": "antiferromagnetic", "net_spin_moment_μB_per_formula_unit": 0.0, "largest_atomic_spin_moment_μB": 0.9}, "structure": {"cell": {"a": 3.872, "c": 6.066}, "sites": [["Ce", "2d", "1/3", "2/3", 0.2458], ["O", "1a", 0, 0, 0], ["O", "2d", "1/3", "2/3", 0.6453]], "relaxed_in": "r²SCAN", "starting_structure": "a calculated one from the Materials Project", "before_relaxation": {"space_group": "P-3m1", "cell": {"a": 3.871, "c": 5.896}, "sites": [["Ce", "2d", "1/3", "2/3", 0.2387], ["O", "1a", 0, 0, 0], ["O", "2d", "1/3", "2/3", 0.6489]]}}, "notes_on_the_results": {"notes": ["Relaxed Ce₂O₃: space group P-3m1, 5 atoms in the primitive cell, 15.75 Å³ per atom, 6.92 g/cm³", "Neighbours: Ce has 7 O (3 at 2.33, 1 at 2.42 and 3 at 2.69 Å). O1 has 6 Ce at 2.69 Å. O2 has 4 Ce (3 at 2.33 and 1 at 2.42 Å). The shortest Ce–Ce distance is 3.73 Å.", "Formation energy: −3.647 eV per atom, from fcc Ce (space group Fm-3m) and O₂ molecules.", "Magnetism: undecided, since the states that were compared may fill their orbitals differently. The results here are for the one that ends lowest, which is antiferromagnetic, with no net moment. Spins are opposed in all of the Ce–Ce pairs at 3.73 Å and in all at 3.81 Å. The spins form alternating (001) layers, 3.1 Å apart. The pairs that O bridges at over 140° are Ce–O–Ce at 5.37 Å (180°), all opposed. The moments within atomic spheres, whose radii are about 0.4 of each atom's shortest bond and so grow with it, are Ce ±0.90 μB.", "This is the lowest state found from 14 collinear starts. On the structure relaxed from parallel spins, rougher runs with fewer k-points give the states these energies in meV per Ce, by the share of Ce–Ce pairs that are opposed: none at 3.72 Å, all at 3.81 Å, none at 3.83 Å and none at 5.34 Å, −175; this order (all at 3.72 Å, all at 3.81 Å, none at 3.83 Å and all at 5.34 Å), −175; 2/3 at 3.72 Å, 5/6 at 3.81 Å, 1/3 at 3.83 Å and 2/3 at 5.34 Å, −173; 1/3 at 3.72 Å, 2/3 at 3.81 Å, 2/3 at 3.83 Å and all at 5.34 Å, −172; parallel, 0. With each relaxed and with the full k-points, this state lies 137 meV per Ce below parallel spins. The order that is lowest in the list has no final run to set against this one, so the pattern of the opposed spins is in doubt. The list leaves out further states, from −171 up. In the list, the state at 0 is a metal.", "In our runs on such 4f spins, the parallel order and the best opposed one mostly lie within a few meV, so a difference this large probably comes from another filling of the 4f orbitals. It isn't counted as a coupling of the spins, and the order is in doubt.", "The starting symmetry leaves electrons in a partly filled degenerate level, which this order's lower symmetry splits. Parallel spins weren't found with it split alike, so the difference between the two isn't a coupling of spins alone, and isn't counted as one.", "Spin–orbit coupling, which is left out here, splits an f shell's levels by itself, so the real crystal may have no such gain and no such distortion.", "Band gap (r²SCAN): 0.57 eV, direct, at K."], "on_the_method": {"caveats": ["The order that is lowest in the list has no final run to set against this one, so the pattern of the opposed spins is in doubt.", "In our runs on such 4f spins, the parallel order and the best opposed one mostly lie within a few meV, so a difference this large probably comes from another filling of the 4f orbitals. It isn't counted as a coupling of the spins, and the order is in doubt."]}}, "run_times": {"this_calculation": ["VASP, r²SCAN single point, 19 runs: from 75 s (5 atoms, 240 k-points, light settings) to 22 min (10 atoms, 120 k-points, spin-polarised, light settings) on 4 vCPUs, summing to 1.9 h.", "VASP, r²SCAN single point, 2 runs (spin-polarised): 8.2 min (10 atoms, 144 k-points) and 20 min (20 atoms, 96 k-points, light settings) on 16 vCPUs (Intel Xeon).", "The learned potential PET-OMat, finite-difference Hessian to precondition DFT's relaxation, 7 runs: from 9 s to 12 s (both of those: 5 atoms) on 4 vCPUs, summing to 75 s.", "VASP, r²SCAN relaxation, 6 runs (spin-polarised): from 2.4 min (5 atoms, 288 k-points, 3 steps) to 20 min (10 atoms, 60 k-points, 4 steps) on 16 vCPUs, summing to 68 min.", "VASP, r²SCAN relaxation (5 atoms, 144 k-points, spin-polarised, 3 steps): 4.2 min on 4 vCPUs (AMD EPYC).", "VASP, r²SCAN single point with band energies (5 atoms, 288 k-points, bands at 202 k-points, spin-polarised): 11 min on 4 vCPUs (AMD EPYC).", "Together these used 35 vCPU-hours."]}}